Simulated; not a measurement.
{"formula": "Ti5Ir3", "space_group": "P6_3/mcm", "property": "plasma frequency and Fermi velocity", "method": {"name": "r²SCAN", "program": "The DFT code and BoltzTraP2 26.3.1", "known_error": "In our tests on 28 metals, its plasma frequencies missed the measured ones by 13% in the median and were mostly too high, most of all in the magnets Fe and FeSn, at 1.7 and 2.6 times the measured."}, "notes": ["BoltzTraP2 interpolated the bands from 1159 irreducible k-points. The sums over the Fermi surface are at 300 K, without spin–orbit coupling. The plasma frequency is Drude's, unscreened. All electrons are taken to have one mean free path λ, which isn't calculated. Correlations that make electrons heavier are left out.", "These are the figures of the magnetic order that is given, and can change much with that order."], "caution": "The crystal's structure or ground state is in some doubt; see the notes after the results.", "values": {"plasma_frequency_eV": 2.6, "rms_fermi_velocity_1e5_m_per_s": 1.97, "resistivity_times_mean_free_path_1e-16_ohm_m2": 16.4, "lowest_plasma_frequency_eV": 1.79, "highest_plasma_frequency_eV": 3.72, "resistivity_times_mean_free_path_along_best_axis_1e-16_ohm_m2": 9.0, "resistivity_times_mean_free_path_along_worst_axis_1e-16_ohm_m2": 27.9, "spin_polarisation_of_current_percent": 3}, "structure": {"cell": {"a": 7.581, "c": 5.087}, "sites": [["Ti", "4d", "1/3", "2/3", 0], ["Ti", "6g", 0.2374, 0, 0.25], ["Ir", "6g", 0.6011, 0, 0.25]], "relaxed_in": "r²SCAN", "starting_structure": "a guess, made by putting other elements into another crystal's structure, and relaxing or resizing it with learned potentials"}, "ground_state": {"method": "r²SCAN", "program": "dft", "energy_above_hull_meV_per_atom": 56, "magnetic_order": "ferromagnetic", "kind_of_order_is_decided_in_this_method": false}, "notes_on_the_results": {"notes": ["The plasma frequency is 1.79 eV in the ab plane and 3.72 along c, with a root mean square of 2.60.", "The resistivity times λ is 27.9 × 10⁻¹⁶ Ω m² in the ab plane and 9.00 along c, with a harmonic mean of 16.4.", "The mean plasma frequency is 1.87 eV for the majority spin and 1.81 eV for the minority spin, which add in squares. In these sums the two spins have 0.54 and 0.51 states per eV and atom, with root-mean-square velocities of 1.97 and 1.96 × 10⁵ m/s. With one relaxation time, the current's spin polarisation is 3%, in favour of the majority spin.", "The remaining notes are on the crystal's structure and ground state.", "Another structure of this formula, one from Alexandria in space group P4/mmm, lies 39 meV per atom below the crystal.", "The magnetic order is undecided, since the lowest states are too close to rank with confidence. DFT often gives a metal weak moments that the real one lacks, so this one's may not be real."]}, "run_times": {"this_property": ["r²SCAN single point with band energies, 12 runs (16 atoms, 490 k-points, spin-polarised): from 51 s (bands at 35 k-points) to 2.4 min (bands at 320 k-points) on 16 vCPUs (Intel Xeon), summing to 17 min.", "BoltzTraP2, band interpolation and Boltzmann transport, 5 runs (16 atoms): from 5 s (19 bands, 35 irreducible k-points) to 20 s (20 bands, 1,159 irreducible k-points) on 4 vCPUs (AMD EPYC), summing to 45 s.", "Together these used 4.7 vCPU-hours."]}}